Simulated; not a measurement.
{"formula": "SrIrIn3", "space_group": "Imma", "property": "optical response and colour of a metal", "method": {"name": "r²SCAN", "program": "dft", "known_error": "In our tests on 21 metals, its reflectance near 633 nm missed the measured one by 4 percentage points in the median, but by 19 to 28 in copper, TiN and AuAl₂, and in an earlier test by 38 in VN."}, "notes": ["The spectrum is that of independent particles, without local fields or spin–orbit coupling. The free electrons' damping isn't calculated, but taken as 0.1 eV. The transitions between bands are smeared by 0.1 eV, and their lifetimes, which would smooth peaks and dips, are left out.", "A reflectance is a flat surface's at normal incidence, and the colour is that of its mirror reflection in daylight. They and ε are means over polarisations. The film is free-standing and has that mean ε, and the sunlight is AM1.5G. The sphere is far smaller than the wavelength, and a value for a range is a mean over photon energy. The dip is the lowest clear local minimum from 390 to 750 nm, and its place is only rough.", "The lowest plasmon is taken as the first energy at which ε₁ rises through zero with an ε₂ under 2, or under 5 if that zero is sharp. The strongest peak of energy loss can lie far higher. Over 8 eV ε₁ often grazes zero, so the plasmon can be many eV wide, and another zero could have counted. Its energy hasn't been tested against measurement."], "values": {"unscreened_plasma_energy_of_free_electrons_eV": 2.11, "least_unscreened_plasma_energy_over_polarisations_eV": 1.96, "polarisation_of_plasmon_and_onset": "along b", "lowest_plasmon_eV": 11.05, "interband_onset_eV": null, "reflectance_percent": {"450 nm": 49, "550 nm": 47, "633 nm": 52, "650 nm": 52}, "permittivity_at_633_nm": {"ε1": 4.0, "ε2": 21}, "dip_in_reflectance": {"wavelength_nm": 540, "reflectance_percent": 47}, "interband_ε2": {"0.5 eV": 31, "0.75 eV": 22, "1 eV": 21, "1.25 eV": 21, "1.5 eV": 19, "2 eV": 20, "3 eV": 15, "5 eV": 4.8}, "colour_CIELAB": {"L*": 75, "a*": 3, "b*": -1, "C*": 3}, "sunlight_absorbed_by_an_opaque_piece_percent": 50, "daylight_through_a_10_nm_film_percent": 26, "width_of_hyperbolic_range_eV": 0.0, "absorption_of_a_small_sphere_in_water_um2_per_um3": {"400 to 700 nm": 14, "700 to 1350 nm": 4.8}, "mean_interband_ε2_from_800_to_2500_nm": 22}, "structure": {"cell": {"a": 7.189, "b": 10.349, "c": 7.35}, "sites": [["Sr", "4e", 0, 0.25, 0.4222], ["Ir", "4a", 0, 0, 0], ["In", "4e", 0, 0.25, 0.9387], ["In", "8g", 0.25, 0.5317, 0.25]], "relaxed_in": "r²SCAN", "starting_structure": "a guess, made by putting other elements into a known structure and scaling its cell"}, "ground_state": {"method": "r²SCAN", "program": "dft", "energy_above_hull_meV_per_atom": 139, "magnetic_order": "none"}, "notes_on_the_results": {"notes": ["The free electrons' plasma energy is 2.11 eV (2.0 along a, 2.3 along b and 2.0 along c). The plasmon is given for light polarised along b, where the crystal conducts best. That polarisation's ε₁ first rises through zero at 0.45 eV, but with an ε₂ of 36 that is too damped to count as a plasmon. The lowest zero that is sharp, or has little loss, is the plasmon at 11.05 eV.", "For light polarised along b, the ε₂ of the transitions between bands is already over 1 at 0.3 eV, the lowest energy that is looked at, so no onset is given. A clear window, in which it stays under 1 just above the plasmon, is looked for only where the plasmon lies under 5 eV.", "At 633 nm, depending on the polarisation, it reflects 47% along a, 56% along b and 52% along c, a contrast of 9 points.", "The absorption of a small sphere of it in water has no strong, clear peak between 0.5 and 5 eV, but rises to 113 μm² per μm³ by 5 eV. The sphere's plasmon needs ε₁ near −3.5 and a small ε₂.", "From 2.82 eV to 3.45 eV, ε₁ is negative for one polarisation and positive for another, and that is the widest of several such stretches. But to count as hyperbolic it has to be larger in size than ε₂ in both, and no such range is 0.05 eV wide. Within that stretch it comes nearest at 3.00 eV, where ε is 1.8 + 15i along a, −2.0 + 16i along b and −0.73 + 15i along c.", "The remaining notes are on the crystal's structure and ground state.", "Another structure of this formula, one from Alexandria in space group Pnma, lies 120 meV per atom below the crystal."]}, "run_times": {"this_property": ["r²SCAN single point with independent-particle optics (10 atoms, 6×6×6 k-mesh, 162 bands, k·p interpolation between the k-points): 3.9 min on 4 vCPUs (Intel Xeon)."]}}